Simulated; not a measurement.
{"formula": "Ca2FeN2", "space_group": "Pnma", "property": "band gap", "method": {"name": "HSE06, without phonons or spin–orbit coupling", "program": "dft", "known_error": "In our tests on 44 magnetic insulators of 3d metals, HSE06 missed the measured gap, mostly an edge of absorption, by 0.7 eV on average, and was usually too wide."}, "notes": ["Whether the gap is direct is judged in the zone of the magnetic cell, which is twice as large as the crystal's primitive cell and folds its bands.", "HSE06 can open a false gap in a magnetic chalcogenide, pnictide or intermetallic compound of V, Cr, Fe, Co or Ni that is really a metal, or make a real gap far too wide: in one of our tests three times the measured one.", "The remaining notes are on the crystal's structure and ground state.", "r²SCAN can choose the wrong magnetic order, or give one to a crystal that really has none."], "structure": {"cell": {"a": 6.488, "b": 4.857, "c": 10.064}, "sites": [["Ca", "4c", 0.0574, 0.25, 0.1879], ["Ca", "4c", 0.1502, 0.25, 0.5629], ["Fe", "4c", 0.2188, 0.25, 0.8505], ["N", "4c", 0.3016, 0.25, 0.0248], ["N", "4c", 0.4503, 0.25, 0.7302]], "relaxed_in": "r²SCAN", "starting_structure": "a calculated one from the Alexandria database"}, "values": {"band_gap_eV": 1.65, "gap_type": "indirect", "least_direct_gap_eV": 1.86}, "ground_state": {"method": "r²SCAN", "program": "dft", "energy_above_hull_meV_per_atom": 88, "band_gap_eV": 0.74, "magnetic_order": "antiferromagnetic"}, "notes_on_the_results": {"notes": ["The remaining notes are on the crystal's structure and ground state.", "The crystal lies 88 meV per atom above another structure of this formula, one from the Materials Project in space group C2/m."]}, "run_times": {"this_property": ["HSE06 single point with band energies (40 atoms, 12 k-points, bands at 10 k-points, spin-polarised): 60 s on 32 vCPUs (AMD EPYC)."]}}